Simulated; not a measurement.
{"material": "amorphous Hf₆₃Ti₁₉Al₁₈ oxide", "family": "amorphous high-κ oxides", "design": {"base": "Hf", "second": "Al", "second_percent": 18, "third": "Ti", "third_percent": 19, "fourth": null, "fourth_percent": 0, "nitrogen": 0}, "nominal_atomic_percent": {"Al": 6.19, "Hf": 21.65, "O": 65.64, "Ti": 6.53}, "method": "The learned potential PET-MAD-S 1.6 cooled 6 melts of about 99 atoms (starting temperature 3900 to 4400 K) at 85 to 97 K/ps, with its pressure corrected to DFT's, to 45% of their starting temperature, and then to 300 K in a few ps. r²SCAN+rVV10 then relaxed each glass's atoms and volume at 0 K. Springs kept the hot anions from pairing. So fast a quench leaves more disorder than a real glass has, and the composition may really crystallise or unmix. VASP then calculated the cells in r²SCAN+rVV10 at one k-point, without spin. A cell counts as relaxed if no force is over 0.15 eV/Å. A learned potential proposes how the ions follow a strain or a field, and directions in which it slides are pinned. That can leave one cell's modulus a fifth too high. The moduli are Voigt's averages, an upper bound. Neighbours are counted within 1.32 times the cation's usual distance to its three nearest anions, and their means are over the cations. The mean bond length averages each kind of bond's median. The formation energy is from the elements' crystals and molecules, whose runs had their own cutoff and k-meshes, with no correction. The electrons' responses are plain r²SCAN's. The spectrum is of independent electrons on a finer mesh, with the empty bands raised by HSE06's shift. Tauc's line is fitted where α is 30,000 to 200,000 per cm, and no gap is given where it ends well below the cells' lowest transitions. The index is at 633 nm, from ε∞ in a finite field, with that spectrum's dispersion.", "check_against_measurements": {"summary": "Against measurements on dense films and bulk glasses of oxides and oxynitrides, this method's mean error, and its root-mean-square error in a change, were: density 1% low and 5% (45 cases); Young's modulus 18% low and 21% (29 cases); index 1% high and 3% (34 cases); dielectric constant κ 3% low and 37% (76 cases); Tauc gap 13% low and 23% (31 cases, and 1 with no value). Over amorphous materials of all sorts, they were 1% high and 2% for 50 bond lengths, and 1% high and 13% for 53 coordination numbers. No formation energy or thermal conductivity was compared.", "properties": {"density": {"bar": "met", "least_change_taken_as_resolved": "12%"}, "Young's modulus": {"bar": "missed, with an error in a change of 21% (23% among films), against a bar of 11% and 64% for predicting no change", "least_change_taken_as_resolved": "26%"}, "refractive index": {"bar": "missed, with an error in a change of 4.1% among films, against a bar of 3.5% and 19% for predicting no change", "least_change_taken_as_resolved": "7%"}, "dielectric constant κ": {"bar": "missed, with an error in a change of 37% (45% among films), against a bar of 15% and 90% for predicting no change", "least_change_taken_as_resolved": "57%"}, "Tauc gap": {"bar": "missed, with an error in a change of 23%, against a bar of 9% and 39% for predicting no change", "least_change_taken_as_resolved": "26%"}, "mean bond length": {"bar": "missed, with an error in a change of 2.7% among films, against a bar of 2% and 22% for predicting no change", "least_change_taken_as_resolved": "4%"}, "mean coordination number": {"bar": "missed, with an error in a change of 13% (15% among films), against a bar of 10% and 69% for predicting no change", "least_change_taken_as_resolved": "17%"}}}, "density_g_per_cm3": {"mean": 7.642, "standard_error": 0.065, "cells": 6}, "youngs_modulus_gpa": {"mean": 138.179, "standard_error": 9.453, "cells": 6}, "refractive_index": {"mean": 2.1, "standard_error": 0.007, "cells": 4}, "static_dielectric_constant": {"mean": 20.541, "standard_error": 1.233, "cells": 4}, "tauc_gap_ev": {"mean": 4.376, "standard_error": 0.083, "cells": 4}, "mean_coordination": {"mean": 6.01, "standard_error": 0.043, "cells": 6}, "mean_bond_length_angstrom": {"mean": 2.038, "standard_error": 0.003, "cells": 6}, "formation_energy_ev_per_atom": {"mean": -3.567, "standard_error": 0.006, "cells": 6}, "reuss_lower_bound_on_youngs_modulus_gpa": 104.609, "neighbours": {"Al": {"O": {"number": 4.778, "median_distance_angstrom": 1.826}}, "Hf": {"O": {"number": 6.519, "median_distance_angstrom": 2.107}}, "O": {"Al": {"number": 0.441, "median_distance_angstrom": 1.826}, "Hf": {"number": 2.156, "median_distance_angstrom": 2.107}, "Ti": {"number": 0.546, "median_distance_angstrom": 1.934}}, "Ti": {"O": {"number": 5.462, "median_distance_angstrom": 1.934}}}, "spectrum": {"note": "Near and below the gap it includes the defect states that so fast a quench leaves.", "photon_energy_ev": [3.4, 3.9, 4.4, 4.9, 5.4, 5.9, 6.4, 6.9, 7.4], "epsilon_2": [0.0, 0.0, 0.02, 0.335, 1.073, 1.844, 2.21, 2.72, 3.665]}, "notes_on_the_results": {"remarks": ["HSE06's highest filled and lowest empty levels at Γ, which may be a defect's, lie 4.31, 4.44, 4.24, 4.05 eV apart in the cells. It puts the six levels on each side of the gap 1.25 eV further apart, on average, than r²SCAN does.", "Tauc's line is fitted to the cells' mean r²SCAN spectrum of independent electrons, raised by that much, where α is 30,000 to 200,000 cm⁻¹. α first reaches 10,000 cm⁻¹ at 4.65 eV and 100,000 cm⁻¹ at 5.35 eV.", "The cells' own indices are 2.110, 2.080, 2.102, 2.108, and those cells' mean density is 7.664 g/cm³."]}, "run_times": ["melt and quench on the learned potential PET-MAD-S 1.6 (with VASP's single points, to correct its pressure), 6 runs (96 to 102 atoms): 5,588 to 12,072 s each on 4 vCPUs (AMD EPYC).", "r²SCAN+rVV10 relaxation in VASP, 6 runs (96 to 102 atoms): 594 to 2,069 s each on 16 vCPUs (AMD EPYC, Intel Xeon).", "r²SCAN response to a field in VASP, 4 runs (96 to 102 atoms): 815 to 1,773 s each on 16 vCPUs (AMD EPYC, Intel Xeon).", "r²SCAN+rVV10 force constants in VASP, 4 runs (96 to 102 atoms): 577 to 1,248 s each on 16 vCPUs (AMD EPYC, Intel Xeon).", "r²SCAN+rVV10 elastic constants in VASP, 6 runs (96 to 102 atoms): 870 to 1,799 s each on 16 vCPUs (AMD EPYC, Intel Xeon).", "HSE06 levels in VASP, 4 runs (96 to 102 atoms): 182 to 347 s each on 16 vCPUs (AMD EPYC, Intel Xeon).", "r²SCAN optical spectrum in VASP, 4 runs (96 to 102 atoms): 507 to 1,001 s each on 16 vCPUs (AMD EPYC, Intel Xeon)."]}